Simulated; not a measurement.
{"formula": "Fe3Se4", "space_group": "C2/m", "property": "Raman spectrum", "method": {"name": "harmonic modes at Γ, from force constants by displacements in r²SCAN+rVV10", "program": "The DFT code, with our own scripts for the modes and their symmetries", "known_error": "In our tests on 8 metals, half of 23 measured Raman lines were met within 2.1%, but three were 13 to 15% off."}, "notes": ["Only a few kinds of bond are examined in naming a mode's motion, so it may also stretch others.", "The lines' areas aren't calculated.", "Scattering by magnons is left out.", "The k-points can move a metal's low modes far: in our tests a denser mesh raised one by half in one metal, and made a large imaginary one real in another.", "The remaining notes are on the crystal's structure and ground state.", "A real form can lie above another if it is made at high pressure or temperature. DFT can also misrank two forms, as r²SCAN puts rutile above anatase, and hcp Co above bcc.", "r²SCAN+rVV10 can give a metal moments that are too large, or that the real one lacks, and can choose the wrong order."], "caution": "Some of these results are doubtful; see the notes after them.", "structure": {"cell": {"a": 13.027, "b": 3.606, "c": 6.508, "beta": 120.15}, "sites": [["Fe", "2a", 0, 0, 0], ["Fe", "4i", 0.245, 0, 0.287], ["Se", "4i", 0.1157, 0, 0.4573], ["Se", "4i", 0.3679, 0, 0.0361]], "relaxed_in": "r²SCAN+rVV10", "starting_structure": "a measured one from the Crystallography Open Database"}, "values": {"lines_allowed_by_symmetry": 9, "strongest_line_cm-1": null, "strongest_line_percent_of_area": null, "strongest_line_efficiency_1e-9_per_cm_per_sr": null, "total_efficiency_1e-9_per_cm_per_sr": null, "lines": [{"frequency_cm-1": 78, "symmetry": "Bg", "kinetic_energy_and_motion": "Fe 52%, Se 48%"}, {"frequency_cm-1": 96, "symmetry": "Ag", "kinetic_energy_and_motion": "Se 57%, Fe 43%"}, {"frequency_cm-1": 104, "symmetry": "Ag", "kinetic_energy_and_motion": "Se 66%, Fe 34%"}, {"frequency_cm-1": 138, "symmetry": "Bg", "kinetic_energy_and_motion": "Se 100%"}, {"frequency_cm-1": 157, "symmetry": "Ag", "kinetic_energy_and_motion": "Se 81%, Fe 19%"}, {"frequency_cm-1": 176, "symmetry": "Ag", "kinetic_energy_and_motion": "Se 77%, Fe 23%"}, {"frequency_cm-1": 176, "symmetry": "Bg", "kinetic_energy_and_motion": "Se 52%, Fe 48%; stretches Fe–Se"}, {"frequency_cm-1": 211, "symmetry": "Ag", "kinetic_energy_and_motion": "Se 69%, Fe 31%; stretches Fe–Se"}, {"frequency_cm-1": 223, "symmetry": "Ag", "kinetic_energy_and_motion": "Fe 50%, Se 50%; stretches Fe–Se"}], "optical_modes_by_where_symmetry_allows_them": {"Raman": "6Ag + 3Bg", "infrared": "3Au + 6Bu"}}, "ground_state": {"method": "r²SCAN+rVV10", "program": "dft", "energy_above_hull_meV_per_atom": 57, "magnetic_order": "antiferromagnetic"}, "notes_on_the_results": {"notes": ["In r²SCAN+rVV10 the crystal has no gap, so any laser would be in resonance.", "A separate calculation of its harmonic spectrum, by frozen waves, found no imaginary mode at its own wavevectors.", "The remaining notes are on the crystal's structure and ground state.", "Its volume ends 7% larger than in the measured structure from which it began, which is beyond the usual error.", "Another structure of this formula, one built by analogy with a form of Co₃Se₄, in space group Fd-3m, lies 20 meV per atom below the crystal.", "The ground state's bands, in r²SCAN+rVV10, touch or overlap only slightly, and that functional can close a real gap."]}, "run_times": {"this_property": ["r²SCAN+rVV10 finite-difference Γ-point phonons with their ground state (14 atoms, 336 k-points, spin-polarised): 80 min on 16 vCPUs (Intel Xeon)."]}}